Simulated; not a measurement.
{"formula": "LiLuF4", "space_group": "I4_1/a", "property": "lattice thermal conductivity", "of": {"temperature_K": 300}, "method": {"name": "the phonons' Boltzmann equation with three-phonon, four-phonon and isotope scattering, and wave-like tunnelling between branches, on forces from r²SCAN", "program": "The DFT code, phono3py 4.13 and FourPhonon 1.3, with our own scripts for the force constants", "known_error": "In our test of r²SCAN near 300 K on 44 crystals that are bonded in three dimensions, it lay typically 13% above single crystals' measured values and 50% above polycrystals', and one in ten was off by a factor of 2."}, "notes": ["The crystal is taken as perfectly ordered, and any mixing of its elements on one kind of site, as in a solid solution, would usually lower the conductivity, and greatly if their masses differ widely.", "The conductivity is a mean over directions, for the perfect lattice as it is at 0 K, whether or not that survives to this temperature.", "The force constants were fitted to the forces in 118 randomly displaced supercells, with Born charges found by perturbation theory with r²SCAN.", "The strongest bonds set the cubic forces' share, which says little of a loosely held atom.", "The carriers' medians are weighted by the heat that each mode carries, and that of the free path needn't be the product of the other two. These medians follow whichever modes still carry the heat, so more scattering can raise them.", "Branches are counted from the lowest at each wavevector.", "The phonons' mesh has 810 wavevectors, and a listed mode's share of the heat is that of all its equivalent wavevectors together. The modes nearest Γ also stand for the longer waves that the mesh misses, so their shares, and those of the lowest frequencies, depend on the mesh.", "Tunnelling between branches is in the conductivity, and is left out of the shares of the heat and of the medians.", "Wavevectors q are in the reciprocal axes of the conventional cell.", "The remaining notes are on the crystal's structure and ground state.", "r²SCAN puts Lu's filled 4f levels above fluorine's 2p band, so a fluoride's gap can be too narrow in r²SCAN. In our tests two Lu fluorides' gaps lay 1.2 to 1.3 eV under those with Y in place of Lu, against 0.2 to 0.3 in HSE06.", "The gap of a halide in r²SCAN is typically 25 to 35% too narrow, by our tests."], "structure": {"origin_choice": 2, "cell": {"a": 5.11, "c": 10.511}, "sites": [["Li", "4a", 0, 0.25, 0.125], ["Lu", "4b", 0, 0.25, 0.625], ["F", "16f", 0.1665, 0.033, 0.7942]], "relaxed_in": "r²SCAN", "starting_structure": "a calculated one from the Materials Project"}, "values": {"conductivity_W_per_m_K": 5.3, "conductivity_by_axis_W_per_m_K": {"a": 5.0, "b": 5.0, "c": 6.0}, "isotopically_pure_conductivity_W_per_m_K": 5.3, "conductivity_in_100_nm_grains_W_per_m_K": 3.5, "conductivity_by_axis_within_one_100_nm_grain_W_per_m_K": {"a": 3.3, "b": 3.3, "c": 4.0}, "frequency_below_which_heat_is_carried_in_100_nm_grains_cm-1": {"50%": 61, "90%": 301}, "percent_of_heat_by_the_lowest_three_branches_in_100_nm_grains": 68, "lattice_thermal_diffusivity_mm2_per_s": 1.8, "isochoric_heat_capacity_MJ_per_m3_K": 3.02, "heat_carriers": {"median_free_path_nm": 42, "median_speed_km_per_s": 2.3, "median_lifetime_ps": 17, "percent_of_heat_capacity_that_carries_half_the_heat": 0.67}, "frequency_below_which_heat_is_carried_cm-1": {"50%": 46, "90%": 176}, "percent_of_heat_by_frequency_cm-1": {"0 to 50": 56, "50 to 100": 24, "100 to 150": 8, "150 to 200": 3, "200 to 250": 1, "250 to 300": 1, "300 to 350": 2, "over 350": 4}, "percent_of_heat_by_branch": {"1": 33, "2": 24, "3": 23, "4": 3, "5": 2, "6": 3, "7 to 36": 13}, "modes_that_carry_the_most_heat": [{"branch": 1, "at": "q = (1/9, 0, 0)", "equivalent_wavevectors": 4, "frequency_cm-1": 13, "speed_km_per_s": 2.7, "lifetime_ps": 130, "percent_of_heat": 5.6}, {"branch": 3, "at": "q = (1/9, 0, 0)", "equivalent_wavevectors": 4, "frequency_cm-1": 34, "speed_km_per_s": 4.5, "lifetime_ps": 34, "percent_of_heat": 4.0}, {"branch": 3, "at": "q = (1/9, 0, 1/5)", "equivalent_wavevectors": 8, "frequency_cm-1": 47, "speed_km_per_s": 4.6, "lifetime_ps": 18, "percent_of_heat": 3.6}, {"branch": 2, "at": "q = (1/9, 0, 1/5)", "equivalent_wavevectors": 8, "frequency_cm-1": 26, "speed_km_per_s": 2.6, "lifetime_ps": 52, "percent_of_heat": 3.3}, {"branch": 2, "at": "q = (1/9, 0, 0)", "equivalent_wavevectors": 4, "frequency_cm-1": 19, "speed_km_per_s": 2.6, "lifetime_ps": 85, "percent_of_heat": 3.3}, {"branch": 1, "at": "q = (1/9, 0, 1/5)", "equivalent_wavevectors": 8, "frequency_cm-1": 20, "speed_km_per_s": 2.3, "lifetime_ps": 63, "percent_of_heat": 3.2}, {"branch": 3, "at": "q = (0, 0, 1/5)", "equivalent_wavevectors": 2, "frequency_cm-1": 34, "speed_km_per_s": 5.3, "lifetime_ps": 42, "percent_of_heat": 2.9}, {"branch": 1, "at": "q = (1/9, 1/9, 0)", "equivalent_wavevectors": 4, "frequency_cm-1": 24, "speed_km_per_s": 3.0, "lifetime_ps": 58, "percent_of_heat": 2.6}], "heat_capacity_weighted_anharmonic_linewidth_percent_of_frequency": 2.3, "cubic_forces_at_classical_thermal_displacements_percent_of_harmonic": 19, "four_phonon_percent_of_heat_carrying_phonons_scattering": 6, "tunnelling_percent_of_conductivity": 8}, "measured": ["Measured: thermal conductivity 6 W/(m K) (scheelite, 300 K).", "Measured: thermal conductivity 5 W/(m K) (in the basal plane, 300 K).", "Measured: thermal conductivity 6.3 W/(m K) (scheelite, along c, 300 K).", "Measured: thermal conductivity 6.3 W/(m K) (scheelite, single crystal, along c, undoped)."], "ground_state": {"method": "r²SCAN", "program": "dft", "energy_above_hull_meV_per_atom": 0, "magnetic_order": "none"}, "notes_on_the_results": {"notes": ["The conductivity would be 6% higher without four-phonon scattering, and unchanged in the relaxation-time approximation.", "Our own correction for the longest sound waves, which phono3py's mesh samples poorly, gives 14% of the conductivity.", "The grains' walls are taken to scatter every phonon. The conductivity in grains includes 0.44 W/(m K) of tunnelling, which was calculated again with the walls' scattering added to the modes' widths. The values by axis within one grain include tunnelling.", "Tunnelling isn't calculated again for the mean values without four-phonon scattering and with one isotope of each element, but is held at 0.44 W/(m K).", "By the fitted force constants, the lowest optical mode at Γ is 129 cm⁻¹, moving the atoms mostly perpendicular to c, with 84% of its kinetic energy on Lu and 15% on F; and the lowest mode of the waves that double the cell, at q = (1/2, 0, 1/2), is 53 cm⁻¹, moving the atoms mostly perpendicular to c, with 68% of its kinetic energy on Lu and 30% on F. A mode can be low because its atoms are heavy, so these shares needn't show which atom is held most loosely.", "A separate calculation of its harmonic spectrum, by frozen waves, found no imaginary mode at its own wavevectors.", "The remaining notes are on the crystal's structure and ground state.", "The crystal's relaxation began in space group C2/c with 12 atoms in the primitive cell, and ended within 0.03 Å of the higher symmetry of space group I4_1/a."]}, "run_times": {"this_property": ["Drawing of randomly displaced supercells: 1 s on 4 vCPUs (AMD EPYC).", "r²SCAN single point, 24 runs (60 atoms): from 8 s (2×2×2 k-mesh) to 14 s (12 k-points) on 16 vCPUs (AMD EPYC), summing to 4.0 min.", "r²SCAN single point, 98 runs: from 12 s (36 atoms, 6 k-points) to 28 s (60 atoms, 6 k-points) on 4 vCPUs (AMD EPYC), summing to 32 min.", "r²SCAN DFPT permittivity and Born charges with their ground state (12 atoms, 75 k-points, further k-points of its own for the field's response): 8 s on 16 vCPUs (AMD EPYC).", "phono3py and FourPhonon, phonon Boltzmann transport with three-phonon scattering and randomly sampled four-phonon processes, after a fit of force constants to given forces (12 atoms, 810 three-phonon q-points): 5.3 min on 16 vCPUs (AMD EPYC).", "Together these used 4.7 vCPU-hours."]}}